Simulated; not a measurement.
{"formula": "Y2MnGa6", "space_group": "Fm-3m", "property": "orbital make-up of the electronic states", "method": {"name": "r²SCAN, with Löwdin's projections of the states", "program": "our DFT code", "known_error": "In our tests on 61 crystals, our DFT code and VASP agreed within 0.05 eV on a centre and 1 point on a share nine times in ten, but another choice of orbitals often changes a share by 10 to 60% of itself, and typically moves a centre by 0.1 eV, or by 0.3 for an early metal's d and 0.7 for a metal's p."}, "notes": ["Our DFT code projects the states on free atoms' orbitals, made orthogonal by Löwdin's method, and our own script averages over energy, so counts and shares are approximate.", "A shell's centre is the mean energy of the middle 80% of its filled states, over all its element's atoms, and its marks are the means around their 10% and 90% points. Its count includes its share of the bonds, so a formally empty shell has one too.", "Energies are from the Fermi level, and states are counted down to −12 eV, or −17 for Y 4d, Ga 4s and Ga 4p. A shell may have gaps between its marks, so its centre is a mean and needn't be a level. Weight in a distant band can pull a mark far out, and the centre too.", "Densities of states are of both spins, and are converged to about 5%, except beside narrow peaks and in dips. Those at the Fermi level are averaged over about 0.1 eV, so beside a steep edge they take in its tail.", "The rest of the states lies in shells that aren't named, such as most elements' outer s, or in no orbital, as between the atoms. Most metals' empty p shells aren't projected on, so their neighbours' counts and shares take in part of that weight.", "The d shell of Y is wide enough to take in part of the neighbours' states, so its weight in the filled states and at the Fermi level can be too high.", "The remaining notes are on the crystal's structure and ground state.", "r²SCAN can give a metal moments that are too large, or that the real one lacks, and can choose the wrong order."], "values": {"filled_shells": {"Y 4d": {"electrons_per_atom": 2.2, "centre_eV": -2.68, "lower_mark_eV": -6.9, "upper_mark_eV": -0.6}, "Mn 3d": {"electrons_per_atom": 5.8, "centre_eV": -2.58, "lower_mark_eV": -3.9, "upper_mark_eV": -0.9}, "Ga 4s": {"electrons_per_atom": 1.1, "centre_eV": -6.55, "lower_mark_eV": -10.4, "upper_mark_eV": -2.9}, "Ga 4p": {"electrons_per_atom": 2.2, "centre_eV": -3.36, "lower_mark_eV": -8.1, "upper_mark_eV": -1.0}}, "states_at_the_fermi_level_per_eV_per_atom": 0.25, "mean_states_per_eV_per_atom_in_ranges_from_the_fermi_level": {"−1.5 to 0 eV": 0.42, "−0.3 to 0 eV": 0.25, "0 to 0.3 eV": 0.24, "0 to 1.5 eV": 0.36}, "shares_at_the_fermi_level_percent": {"Ga 4p": 41, "Y 4d": 32, "Mn 3d": 18, "Ga 4s": 6, "the rest": 4}, "states_at_the_fermi_level_per_eV_per_atom_of_its_element": {"Y 4d": 0.36, "Mn 3d": 0.39, "Ga 4s": 0.023, "Ga 4p": 0.15}}, "structure": {"cell": {"a": 8.722}, "sites": [["Y", "8c", 0.25, 0.25, 0.25], ["Mn", "4a", 0, 0, 0], ["Ga", "24e", 0.2834, 0, 0]], "relaxed_in": "r²SCAN", "starting_structure": "a calculated one from the Alexandria database"}, "ground_state": {"method": "r²SCAN", "program": "our DFT code", "energy_above_hull_meV_per_atom": 0, "magnetic_order": "ferromagnetic"}, "notes_on_the_results": {"notes": ["Within 1.5 eV of the Fermi level the density of states, per eV and atom and averaged over about 0.1 eV, is highest (0.72) at the lower end of that range. Within 1.5 eV of the Fermi level it is lowest (0.24) at +0.25 eV."]}, "run_times": {"this_property": ["Our DFT code, r²SCAN single point with density of states, 2 runs (9 atoms, 13×13×13 k-mesh for the density of states, spin-polarised): 18 s (7×7×7 k-mesh) and 27 s (11×11×11 k-mesh) on 16 vCPUs (AMD EPYC)."]}}